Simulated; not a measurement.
{"formula": "AuCrS2", "space_group": "R-3m", "property": "surface energy and band edges", "of": {"face": "(0 1 -1 5)", "terminations": ["Au, with S at 1.15 Å beneath it as cut", "S, with Cr at 0.09 Å beneath it as cut"]}, "method": {"name": "r²SCAN on a slab", "program": "dft"}, "notes": ["The cut breaks 6.5 Cr–S (2.40 Å) and 3.2 Au–S (2.30 Å) bonds per nm², for the two new faces together.", "The slab's two sides differ, so its energy and stress are their means, and any pair of numbers is in the order of the terminations.", "The slab is bare and stoichiometric. A learned potential (PET-OMat) chose its cut.", "The values leave out spin–orbit coupling.", "The remaining notes are on the crystal's structure and ground state.", "With spin–orbit coupling a gap in r²SCAN is usually too narrow, so it needn't be nearer the real one than the gap without.", "r²SCAN can choose the wrong magnetic order, or give one to a crystal that really has none."], "caution": "Some of these results are doubtful; see the notes after them.", "values": {"mean_surface_energy_J_per_m2": null, "ionisation_energy_eV": null, "electron_affinity_eV": null}, "structure": {"cell": {"a": 3.539, "c": 21.336}, "sites": [["Au", "3a", 0, 0, 0], ["Cr", "3b", 0, 0, 0.5], ["S", "6c", 0, 0, 0.1077]], "relaxed_in": "r²SCAN", "starting_structure": "a measured one from the Crystallography Open Database", "slab": {"atoms": 64, "thickness_A": 19.9, "surface_cell": {"a": 3.54, "b": 17.51, "gamma": 90.0}}}, "ground_state": {"method": "r²SCAN", "program": "dft", "energy_above_hull_meV_per_atom": 0, "magnetic_order": "antiferromagnetic"}, "notes_on_the_results": {"notes": ["As cut, the slab has an electric field inside, from a polar cut or from charge that passes between its sides, and it wasn't relaxed. Another termination of this face needn't have one. Such a field tilts a slab's levels, and makes its energy depend on its thickness. So its figures are unreliable, and none is given as a value.", "The remaining notes are on the crystal's structure and ground state.", "Without a U, the gap in r²SCAN of a compound with moments on an open d shell can be several times too narrow."], "on_the_method": {"known_error": "None applies, since it gives no value."}}, "run_times": {"this_property": ["The learned potential PET-OMat, first guess at the structure, which DFT may not use (8 atoms): 8 s on 4 vCPUs (Intel Xeon).", "The learned potential PET-OMat, screening and relaxations of candidate slabs, 3 runs (at most 96 atoms): from 83 s (1 face) to 4.2 min (12 faces) on 16 vCPUs (AMD EPYC), summing to 7.0 min.", "r²SCAN relaxation in a fixed cell, 9 runs (spin-polarised, cell with vacuum): from 36 s (32 atoms, 10 k-points, 4 steps) to 5.8 min (128 atoms, 8 k-points, 4 steps) on 16 vCPUs (AMD EPYC), summing to 18 min.", "r²SCAN single point, 17 runs (spin-polarised): from 19 s (16 atoms, 96 k-points) to 5.4 min (64 atoms, 64 k-points, cell with vacuum) on 16 vCPUs (AMD EPYC), summing to 27 min.", "r²SCAN single point, 3 runs (spin-polarised): from 17 s (8 atoms, 108 k-points) to 49 s (32 atoms, 4 k-points, cell with vacuum) on 4 vCPUs (AMD EPYC), summing to 87 s.", "r²SCAN single point with band energies, 3 runs (spin-polarised, cell with vacuum): from 1.9 min (48 atoms, 12 k-points, bands at 23 k-points) to 11 min (128 atoms, 8 k-points, bands at 17 k-points) on 16 vCPUs (AMD EPYC), summing to 20 min.", "r²SCAN single point with band energies (8 atoms, 49 k-points, bands at 1 k-point, spin-polarised): 8 s on 4 vCPUs (AMD EPYC).", "HSE06 single point with band energies (8 atoms, 49 k-points, bands at 3 k-points, spin-polarised): 30 s on 16 vCPUs (AMD EPYC).", "HSE06 single point, 4 runs (spin-polarised, cell with vacuum): from 1.7 min (32 atoms, 4 k-points) to 17 min (64 atoms, 6 k-points) on 16 vCPUs (AMD EPYC), summing to 36 min.", "Together these used 29 vCPU-hours.", "These runs were for 5 cuts of its faces together."]}}